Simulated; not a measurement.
{"formula": "Cs2SnP2Se6", "space_group": "P2_1/c", "property": "relaxed structure and ground state", "method": {"name": "PBE0", "program": "dft", "in_general": "The crystal is relaxed with density functional theory in a plane-wave PAW code, using PBE0, a hybrid functional with a quarter of exact exchange, with spin. DFT starts from a learned potential's guess (PET-MAD or PET-OMat) where that lies near the starting structure, and from the starting structure too where the guess goes far. A few collinear magnetic orders are tried wherever a moment survives, and the relaxation keeps the starting symmetry unless such an order lowers it. All this is at 0 K, for perfectly ordered crystals, without zero-point energy, spin–orbit coupling, a Hubbard U or long-range dispersion forces. Here r²SCAN relaxes each crystal first and searches its magnetic orders. PBE0 then relaxes it again on a coarser k-mesh, and its energy is corrected to the usual mesh by the change that r²SCAN shows between the two. In HSE06, where we tested it, that leaves an error of about 2 meV per atom in an insulator, and up to 20 in a metal. Where both functionals give a crystal no moments and a gap of over 0.15 eV, and r²SCAN shows that the coarser mesh displaces its structure, that is corrected in the same way.", "caveats": ["PBE0 is meant for wide gaps. In our tests, those that it put under 5 eV were 0.5 eV too wide on average, though ZnO's and AgCl's were a little too narrow."]}, "structure": {"cell": {"a": 10.321, "b": 13.242, "c": 11.499, "beta": 94.83}, "sites": [["Cs", "4e", 0.1256, 0.1664, 0.1111], ["Cs", "4e", 0.3408, 0.6568, 0.8392], ["Sn", "4e", 0.2816, 0.025, 0.727], ["P", "4e", 0.0146, 0.0395, 0.4149], ["P", "4e", 0.4646, 0.5754, 0.4644], ["Se", "4e", -0.0019, 0.5772, 0.7789], ["Se", "4e", 0.1549, 0.6405, 0.1135], ["Se", "4e", 0.1991, 0.1149, 0.4317], ["Se", "4e", 0.2506, 0.5572, 0.443], ["Se", "4e", 0.4683, 0.1918, 0.9159], ["Se", "4e", 0.4689, 0.0906, 0.2098]], "relaxed_in": "PBE0", "starting_structure": "a measured one from the Crystallography Open Database", "before_relaxation": {"space_group": "P2_1/c", "cell": {"a": 10.23, "b": 12.99, "c": 10.95, "beta": 94.53}, "sites": [["Cs", "4e", 0.114, 0.1658, 0.0978], ["Cs", "4e", 0.3426, 0.6563, 0.8407], ["Sn", "4e", 0.2774, 0.0184, 0.7303], ["P", "4e", 0.022, 0.0396, 0.4123], ["P", "4e", 0.4707, 0.5792, 0.4663], ["Se", "4e", 0.0004, 0.5792, 0.7695], ["Se", "4e", 0.1366, 0.6526, 0.1178], ["Se", "4e", 0.2126, 0.1068, 0.4346], ["Se", "4e", 0.2551, 0.5718, 0.4591], ["Se", "4e", 0.4426, 0.1911, 0.9076], ["Se", "4e", 0.4643, 0.094, 0.217]]}}, "values": {"volume_Å3_per_atom": 35.59, "density_g_per_cm3": 3.9, "formation_energy_eV_per_atom": -0.697, "band_gap_eV": 3.52, "least_direct_gap_eV": 3.52, "magnetic_order": "none"}, "measured": ["Measured at 293 K: a = 10.230 Å, b = 12.990 Å, c = 10.950 Å and β = 94.53° (Haynes et al., Journal of the American Chemical Society, 2017; COD 4131436). The relaxed volume is 8.0% larger. In the measured cell, the relaxed fractional coordinates put every atom within 0.28 Å of its measured place."], "notes_on_the_results": {"notes": ["Relaxed Cs₂SnP₂Se₆: space group P2_1/c, 44 atoms in the primitive cell, 35.59 Å³ per atom, 3.90 g/cm³", "Neighbours: Cs1 has 10 Se at 3.67 to 4.51 Å [1 more Se at 4.71 Å]. Cs2 has 9 Se at 3.70 to 4.10 Å [1 more Se at 4.76 Å]. Sn has 4 Se at 2.76 to 3.03 Å [SnSe₄, all to one side, with angles of 75 to 158°; 2 more Se at 3.55 to 3.63 Å]. P1 and P2 have 3 Se at 2.14 to 2.22 Å and 1 P at 2.26 Å. Se1, Se4 and Se6 have 1 P at 2.18 to 2.22 Å, 1 Sn at 2.76 to 3.03 Å (P–Se–Sn 81 to 87°) and 3 Cs at 3.70 to 4.14 Å. Se2 has 1 P at 2.20 Å, 1 Sn at 2.82 Å (P–Se–Sn 86°) and 4 Cs at 3.83 to 4.51 Å. Se3 has 1 P at 2.14 Å and 3 Cs (1 at 3.67, 1 at 3.76 and 1 at 4.06 Å). Se5 has 1 P at 2.14 Å and 3 Cs (1 at 3.70, 1 at 3.86 and 1 at 4.36 Å). The shortest Cs–P distance is 4.00 Å.", "Formation energy: −0.697 eV per atom, from bcc Cs (space group Im-3m), grey Sn (space group Fd-3m), black P (space group Cmce; measured enthalpies usually start from red P or else from white P, which lies higher) and trigonal Se (space group P3_121).", "Magnetism: no moments.", "r²SCAN had relaxed the crystal to 34.68 Å³ per atom.", "Band gap (PBE0): 3.52 eV, direct, at Γ. On this structure r²SCAN's gap is 2.35 eV, and direct. PBE0 is meant for wide gaps. In our tests, those that it put under 5 eV were 0.5 eV too wide on average, though ZnO's and AgCl's were a little too narrow."]}, "run_times": {"this_calculation": ["The learned potential PET-MAD, first guess at the structure, which DFT may not use (44 atoms): 12 s on 4 vCPUs (AMD EPYC).", "r²SCAN single point, 3 runs (44 atoms): from 24 s (36 k-points) to 33 s (8 k-points, spin-polarised) on 16 vCPUs (AMD EPYC), summing to 82 s.", "r²SCAN single point (44 atoms, 4 k-points): 29 s on 4 vCPUs (AMD EPYC).", "r²SCAN relaxation (44 atoms, 8 k-points, 9 steps): 70 s on 16 vCPUs (AMD EPYC).", "PBE0 relaxation (44 atoms, 4 k-points, 8 steps): 3.6 min on 32 vCPUs (AMD EPYC).", "r²SCAN single point with band energies, 2 runs (44 atoms, 8 k-points): 14 s (bands at 5 k-points) and 49 s (bands at 39 k-points) on 16 vCPUs (AMD EPYC).", "PBE0 single point (44 atoms, 4 k-points): 34 s on 32 vCPUs (AMD EPYC).", "Together these used 3.2 vCPU-hours."]}}